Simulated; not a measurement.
{"material": "amorphous Ta₅₁Si₃₅Hf₁₄ oxide", "nominal_atomic_percent": {"Hf": 4.3, "O": 69.28, "Si": 10.75, "Ta": 15.67}, "how_its_cells_were_made": "The learned potential PET-MAD-S 1.6 cooled 6 melts of about 102 atoms (starting temperature 4300 to 4500 K) at 95 to 99 K/ps, with its pressure corrected to DFT's, to 45% of their starting temperature, and then to 300 K in a few ps. VASP, in r²SCAN+rVV10 without spin, then relaxed each glass's atoms and volume at 0 K. Springs kept the hot anions from pairing. So fast a quench leaves more disorder than a real glass has, and the composition may really crystallise or unmix.", "cells": 6, "density": {"method": "The volume that VASP's r²SCAN+rVV10 gave after the learned potential's quench.", "known_error": "It was 4% from the measured density (root mean square) in 45 oxide glasses and dense films.", "caution": "Some of these results are doubtful; see the notes after them.", "g_per_cm3": 5.74, "notes_on_the_results": {"caution": ["In cell 5, 7.8% of the volume lies over 2.2 Å from any atom, where another cell of this glass has 1%. Such holes can put the density, the conductivity and the dielectric constants far under a dense film's."]}}, "thermal_conductivity": {"method": "Calculated by the harmonic theory of Allen and Feldman, in r²SCAN+rVV10 without spin, by our plane-wave PAW DFT code. That relaxed each cell's atoms again at its volume, to 0.003 eV/Å, and found its force constants by perturbation theory, at 500 eV and Γ. They were interpolated to 4×4×4 wavevectors, with the long-ranged forces of the Born charges. A mode's diffusivity sums its couplings to the others by the heat flux, and we gave that sum's delta function a Gaussian's standard deviation of 1.2 meV, which is four spacings of the lower half of the modes. The modes have Bose–Einstein statistics, and the structure is frozen at every temperature. Anharmonicity, the long free paths of sound waves, any electrons' heat and a film's interfaces are left out.", "known_error": "It usually reads low, and it failed its check on films. For about 55 bulk oxide glasses at room temperature, it gave a median 0.8 of the measured value, and 0.65 to 1.1 for eight in ten. About a quarter of those were measured as diffusivities, which we multiplied by our own heat capacities. For 19 oxide and nitride films the median was 0.8 too, but that range was 0.5 to 1.6, and it predicted the changes between one laboratory's films no better than assuming none. In–Zn and In–Ga–Zn oxides read 0.45 to 0.75, and no oxide of Hf or Zr could be checked. Other temperatures are nearly unchecked, and the cold values can be much lower still, as Si₃N₄'s was at 100 K.", "numerical_tests": "In tests on three to fourteen oxide cells each, other k-points, a higher cutoff or HSE06 moved the value at 300 K by under 2%. Twice the atoms moved Al₂O₃'s by 2%, and SiO₂'s by −1 ± 8%. VASP's force constants, with our own sum, agreed within 3% in two cells.", "cautions": ["Some of these results are doubtful; see the notes after them."], "at_300_k_w_per_m_k": 0.597, "its_standard_error_over_the_cells": 0.02, "by_cell_at_300_k_w_per_m_k": {"1": 0.541, "2": 0.651, "3": 0.65, "4": 0.568, "5": 0.56, "6": 0.611}, "thermal_diffusivity_at_300_k_mm2_per_s": 0.303, "by_temperature_w_per_m_k": {"100 K": 0.325, "150 K": 0.428, "200 K": 0.501, "250 K": 0.555, "300 K": 0.597, "400 K": 0.655, "500 K": 0.692, "600 K": 0.716}, "notes_on_the_results": {"cautions": ["In cells 1 and 3, some interpolated modes away from Γ are imaginary, and are left out."]}}, "minimum_thermal_conductivity": {"method": "Cahill and Pohl's formula, for comparison, with the speeds of sound from Voigt's averages of VASP's r²SCAN+rVV10 elastic constants. For those a learned potential proposed how the ions follow a strain.", "known_error": "For about 75 oxides and nitrides, the value at 300 K was a median 1.0 times the measured one, and 0.7 to 1.6 for eight in ten. Such cells' Young's moduli average about a fifth under the measured ones, so the speeds are probably a tenth low.", "longitudinal_and_transverse_speeds_km_per_s": [4.2, 2.34], "at_300_k_w_per_m_k": 0.77, "at_high_temperature_w_per_m_k": 0.83}, "thermodynamics": {"method": "Our harmonic sums over the same r²SCAN+rVV10 modes of our DFT code, at constant volume.", "known_error": "They weren't checked against measurements. They leave out anharmonicity, expansion, the glass transition and the configurational entropy.", "heat_capacity_j_per_g_k": {"100 K": 0.144, "150 K": 0.212, "200 K": 0.267, "250 K": 0.31, "300 K": 0.344, "400 K": 0.392, "500 K": 0.422, "600 K": 0.441}, "vibrational_entropy_at_300_k_j_per_k_and_mole_of_atoms": 18.5, "zero_point_energy_mev_per_atom": 82.0}, "vibrations": {"method": "Our sums over the same harmonic r²SCAN+rVV10 modes and Allen–Feldman diffusivities of our DFT code, with the cells pooled. A participation ratio is 1 where all atoms share a mode's energy equally.", "known_error": "They weren't checked against measurements. In four cells of various glasses, VASP's wavenumbers agreed within about 5 cm⁻¹ (root mean square). So small a cell describes the lowest band poorly, and overstates a localised mode's participation ratio.", "columns": ["per cent of the modes", "their mean diffusivity in mm²/s", "per cent of the conductivity at 300 K", "their mean participation ratio at Γ", "per cent of the infrared intensity at Γ, by the Born charges of every cell"], "by_wavenumber_per_cm": {"0 to 100": [10.1, 0.561, 26.8, 0.24, 0.4], "100 to 200": [15.3, 0.348, 24.5, 0.35, 2.6], "200 to 300": [15.0, 0.284, 18.2, 0.39, 7.8], "300 to 400": [13.5, 0.258, 13.3, 0.35, 10.3], "400 to 500": [10.3, 0.165, 5.6, 0.24, 8.5], "500 to 600": [8.1, 0.132, 3.0, 0.18, 9.7], "600 to 700": [6.8, 0.186, 2.8, 0.16, 14.3], "700 to 800": [4.8, 0.234, 2.0, 0.15, 12.7], "800 to 900": [4.6, 0.239, 1.5, 0.16, 11.5], "900 to 1000": [4.8, 0.23, 1.2, 0.15, 10.6], "1000 to 1100": [4.9, 0.226, 0.9, 0.13, 8.6], "1100 to 1200": [1.6, 0.13, 0.1, 0.06, 2.9], "1200 to 1300": [0.1, 0.015, 0.0, 0.02, 0.2]}}, "dielectric_response": {"method": "Perturbation theory in r²SCAN+rVV10 by our DFT code, on a shifted 2×2×2 mesh, with the ions' part from the harmonic modes at Γ. One soft mode can dominate that part in a cell, so these are medians over every cell.", "known_error": "These weren't themselves checked against measurements. In 356 oxide cells both constants were a median 2% above those of a method in VASP, whose static constant erred by about 25% against measured oxides. That one was 1.6 to 1.8 times too high for five of nine films with much La or Zr, and only 0.4 to 0.6 of the four highest measured constants, those of Nb₂O₅, SrTa₂O₆, LaLuO₃ and a bismuth borate.", "electronic_dielectric_constant": 3.33, "static_dielectric_constant": 11.0, "mean_born_charges_e": {"Hf": 4.9, "O": -2.14, "Si": 3.79, "Ta": 5.49}}, "run_times": ["r²SCAN+rVV10 relaxation, perturbation theory with a field and Allen–Feldman sums in our DFT code, 6 runs (101 to 104 atoms): 563 to 1,769 s each on 16 vCPUs (AMD EPYC)."]}